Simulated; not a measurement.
{"formula": "Cs3US4", "space_group": "Cmmm", "property": "Bader charges", "method": {"name": "r²SCAN+rVV10, with Bader's analysis of the density", "program": "our DFT code", "known_error": "In our tests on over 100 crystals, our DFT code's and VASP's mean charges of an element differed by 0.01 e in the median, and by about 0.3 e at most, in perchlorates, where our DFT code's match a calculation with all the electrons."}, "notes": ["Sites are numbered by element in the order of the structure's list, and are given only where an element's atoms differ by 0.05 e or more.", "A Bader charge is not an oxidation state: in a salt it's usually smaller, and in an alloy it also counts how the atoms share the space.", "Our own script averages the atoms' charges, and gives any maximum of the density on a bond between two like atoms of a non-metal or metalloid to those atoms.", "The values leave out spin–orbit coupling.", "The remaining notes are on the crystal's structure and ground state.", "A partly filled 5f shell has several states in r²SCAN, and a calculation can end in one that is up to 0.1 eV per atom above the lowest, with another gap and another ranking of the magnetic orders.", "The ground state's moments on uranium are the spins alone, without the orbital moments that spin–orbit coupling brings. The real moments on uranium, and their order, may be quite different, or they may vanish.", "r²SCAN puts the filled 5f levels of uranium too high and the empty ones too low, so the real gap may be much wider than r²SCAN's.", "With spin–orbit coupling a gap in r²SCAN+rVV10 is usually too narrow, so it needn't be nearer the real one than the gap without.", "r²SCAN+rVV10 can choose the wrong magnetic order, or give one to a crystal that really has none."], "caution": "The crystal's structure or ground state is in some doubt; see the notes after the results.", "structure": {"cell": {"a": 9.532, "b": 13.69, "c": 4.248}, "sites": [["Cs", "2a", 0, 0, 0], ["Cs", "4f", 0.25, 0.25, 0.5], ["U", "2b", 0.5, 0, 0], ["S", "4h", 0.3133, 0, 0.5], ["S", "4i", 0, 0.3173, 0]], "relaxed_in": "r²SCAN+rVV10", "starting_structure": "a calculated one from the Alexandria database"}, "values": {"mean_charges_e": {"Cs": 0.79, "U": 2.18, "S": -1.14}, "charges_of_unlike_sites_e": {"Cs1": 0.83, "Cs2": 0.77, "S1": -1.19, "S2": -1.09}, "mean_basin_volumes_Å3": {"Cs": 39.4, "U": 19.4, "S": 34.2}}, "ground_state": {"method": "r²SCAN+rVV10", "program": "our DFT code", "energy_above_hull_meV_per_atom": 53, "magnetic_order": "antiferromagnetic"}, "notes_on_the_results": {"notes": ["The remaining notes are on the crystal's structure and ground state.", "The crystal lies 53 meV per atom above another structure of this formula, one built by analogy with a form of K₃US₄, in space group P2/c."]}, "run_times": {"this_property": ["Our DFT code, r²SCAN+rVV10 single point with Bader charges (16 atoms, 72 k-points, spin-polarised): 25 s on 16 vCPUs (AMD EPYC)."]}}